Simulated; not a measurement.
{"reaction": "SbF3 + H2O → SbF2(OH) + HF", "what": "Exchange of F in antimony trifluoride with H2O, in the gas", "ligands": {"OH": "hydroxo"}, "about": "Each species is calculated as one uncharged molecule in vacuum, in its lowest form found, whatever its form in a real solid, liquid or vapour. Molecules are chosen to fill series, and some have never been made.", "series": ["Exchange of F in MF3 with H2O, in the gas", "Exchange of X in SbX3 with H2O, in the gas"], "method": {"program": "The DFT code, in Gaussian basis sets, with all electrons and scalar relativity (X2C).", "structures": "Shapes, conformers and spins were searched with the learned potential OrbMol-v2. The lowest few of each spin were then relaxed in PBE0-D3(BJ), which also gave the harmonic vibrations. That used x2c-TZVPPall on C and H, and the energies' basis on other atoms.", "energies": "Single points on those structures, each with a search for lower electronic states, in x2c-TZVPPall (quadruple zeta from K on) with added diffuse functions, and with no counterpoise correction. Open shells are unrestricted, and so is a singlet where that lowers it. Each species has the spin that is lowest in ωB97M-V, which is the main method. ωB97M(2) is a double hybrid.", "CCSD(T)": "On restricted Hartree–Fock orbitals, in x2c-TZVPPall, plus MP2's change on going to x2c-QZVPPall with added diffuse functions. Hf to Hg instead have cc-pwCVTZ-PP and cc-pwCVQZ-PP, with core potentials. The valence is correlated, with any shells just under it, and the rest is frozen. It isn't extrapolated to a complete basis.", "thermal_terms": "An ideal gas at 1 bar, of rigid rotors with PBE0-D3(BJ)'s unscaled harmonic vibrations. The entropy of modes under about 100 cm⁻¹ is damped by Grimme's formula. Only one conformer counts, so entropies and free energies of floppy molecules are rough. All the methods share these terms, and the spin–orbit shift.", "charges_and_bond_orders": "Intrinsic charges and spin populations come from the DFT code's own form of intrinsic atomic orbitals, and bond orders are Wiberg–Mayer indices in similar orbitals.", "spin_orbit_coupling": "Its shift is that of self-consistent two-component PBE0, in a triple-zeta basis with spin–orbit core potentials on heavy atoms. A light degenerate radical has its first-order lowering instead, and a free F, Cl or Br atom has its hydride's shift plus that lowering (an atom's from the DFT code's built-in PBE atom)."}, "check_against_measurements": "This reaction counts as unchecked, as the check had too few cases like it. On 30 measured exchange enthalpies (nearly all the mean, per ligand, of replacing all of a centre's halides, methyls or hydrides with HF or water), ωB97M-V is off by a mean of 5 kJ/mol (11%), and passes the marks that were set beforehand.", "check_of_the_search": "Of 139 random reactions that were searched again, with 2.5 times the effort and other random starts, 0 of 263 species and 2 of 32 saddles came out over 4 kJ/mol lower. The largest fall in a barrier was 41 kJ/mol (13%). The reaction enthalpies moved by a mean of 0.1 kJ/mol (0.04%). That leaves out 1 whose repeat hadn't ended.", "products_less_reactants": {"enthalpy_at_298_K_kJ_per_mol": {"ωB97M-V": 27.3, "PBE0-D3(BJ)": 25.6, "r²SCAN-D4": 30.1, "ωB97M(2)": 26.1, "CCSD(T)": 22.7}, "agreement": "The 5 values agree on its sign. They span 7 kJ/mol, or 27% of ωB97M-V's.", "its_parts_kJ_per_mol": {"ωB97M-V electronic energy": 29.5, "spin–orbit shift": -0.2, "PBE0-D3(BJ) zero-point energy": -2.4, "heating to 298 K": 0.3}, "PBE0-D3(BJ)_entropy_at_298_K_J_per_mol_K": 3, "ωB97M-V_Gibbs_energy_at_1_bar_kJ_per_mol": {"298 K": 27, "500 K": 26, "700 K": 24}, "D3(BJ)_dispersion's_part_of_PBE0's_value_kJ_per_mol": -1.4}, "barrier": {"path": "One step, in the reactant's spin, in which one molecule of the co-reactant binds to the centre, and passes a hydrogen to the leaving ligand's donor atom. No other mechanism was searched, and one may be faster. Any complex of the two reactants isn't calculated here. Where a Lewis acid meets a base such as NH3 or H2O, the barrier from their complex can be higher by 100 kJ/mol or more.", "search": "It's the lowest found in 16 tries with the learned potential OrbMol-v2, refined in PBE0-D3(BJ). It was followed downhill to both sides in PBE0-D3(BJ) too.", "check_against_measurements": "This kind of step is unchecked, as the check had no such case. A check on 9 measured activation energies (of β-hydride elimination from alkyls of B, Al and Ga, and of the decay of SiH4, Si2H6 and GeH4) missed its marks, as only 5 gave a saddle in PBE0. With ωB97M-V added for such saddles, 9 of the same cases give one, and ωB97M-V is off by a mean of 10 kJ/mol (6.3%), and most on Si2H6, whose saddle lies under its products. Its changes between like molecules are 83% off, and too few are clear for a verdict.", "notes": ["In enthalpy the saddle lies below the separate products, so parting those takes more than this barrier."], "from_the_separate_reactants_to_the_saddle_without_tunnelling": {"enthalpy_at_298_K_kJ_per_mol": {"ωB97M-V": 26.4, "PBE0-D3(BJ)": 21.3, "r²SCAN-D4": 15.8, "ωB97M(2)": 31.1, "CCSD(T)": 31.6}, "agreement": "The 5 values agree on its sign. They span 16 kJ/mol, or 60% of ωB97M-V's.", "its_parts_kJ_per_mol": {"ωB97M-V electronic energy": 31.2, "spin–orbit shift": 0.1, "PBE0-D3(BJ) zero-point energy": 1.0, "heating to 298 K": -5.9}, "PBE0-D3(BJ)_entropy_at_298_K_J_per_mol_K": -144, "ωB97M-V_Gibbs_energy_at_1_bar_kJ_per_mol": {"298 K": 69, "500 K": 99, "700 K": 129}, "D3(BJ)_dispersion's_part_of_PBE0's_value_kJ_per_mol": -5.3}, "saddle_in_PBE0-D3(BJ)": {"imaginary_wavenumber_cm⁻¹": 534, "breaking": [{"bond": "O–H", "length_Å": 1.138, "order": 0.48}, {"bond": "Sb–F", "length_Å": 2.256, "order": 0.27}], "forming": [{"bond": "F–H", "length_Å": 1.22, "order": 0.32}, {"bond": "Sb–O", "length_Å": 2.09, "order": 0.52}], "moving_hydrogen's_intrinsic_charge_e": 0.42, "centre's_intrinsic_charge_e": 1.71, "atoms_Å": "Sb 0.000 0.000 0.000; F 1.030 -1.896 -0.657; F -0.228 1.870 -0.386; F 1.669 0.390 0.791; O 0.746 -0.107 -1.950; H 1.132 -1.114 -1.588; H 1.402 0.567 -2.155"}}, "rates": {"method": "Transition-state theory for this one path, with no tunnelling or recrossing, for a free precursor molecule in 100 Pa of the co-reactant. It's capped where the step or its reverse would outrun the collisions of hard spheres 5 Å across. Where the two bind by over about 90 kJ/mol, most of the precursor can be held as their complex, and reacts more slowly than this. It's the forward rate alone, in the high-pressure limit, so a small molecule at a reactor's pressure can be far slower, and a surface far faster. The rates aren't checked against measurements, and an error of 10 kJ/mol changes one 8-fold at 300 °C. The methods share their entropies, whose error can be tenfold too, and isn't in the spread.", "200 °C": {"log10_of_the_rate_per_s": {"ωB97M-V": -0.5, "PBE0-D3(BJ)": 0.0, "r²SCAN-D4": 0.7, "ωB97M(2)": -1.0, "CCSD(T)": -1.1}, "spread_across_methods_in_powers_of_ten": 1.8, "in_ωB97M-V": {"set_by": "the saddle", "ΔH_kJ_per_mol": 26, "log10_of_the_prefactor_of_exp(−ΔH/RT)_per_s": 2.4}}, "300 °C": {"log10_of_the_rate_per_s": {"ωB97M-V": 0.1, "PBE0-D3(BJ)": 0.5, "r²SCAN-D4": 1.0, "ωB97M(2)": -0.4, "CCSD(T)": -0.4}, "spread_across_methods_in_powers_of_ten": 1.4, "in_ωB97M-V": {"set_by": "the saddle", "ΔH_kJ_per_mol": 26, "log10_of_the_prefactor_of_exp(−ΔH/RT)_per_s": 2.5}}, "400 °C": {"log10_of_the_rate_per_s": {"ωB97M-V": 0.5, "PBE0-D3(BJ)": 0.9, "r²SCAN-D4": 1.3, "ωB97M(2)": 0.1, "CCSD(T)": 0.1}, "spread_across_methods_in_powers_of_ten": 1.2, "in_ωB97M-V": {"set_by": "the saddle", "ΔH_kJ_per_mol": 27, "log10_of_the_prefactor_of_exp(−ΔH/RT)_per_s": 2.6}}}, "species": [{"species": "SbF3", "name": "antimony trifluoride", "formula": "F3Sb", "spin": "singlet", "starts_relaxed": {"by the learned potential": 16, "by DFT, until clearly higher": 3}, "in_PBE0-D3(BJ)": {"bonds_to_the_centre": [{"ligand": "F", "count": 3, "distances_Å": {"Sb–F": 1.886}, "bond_order": 0.66, "relaxed_force_constant_N_per_m": 405, "ligand's_intrinsic_charge_e": -0.58}], "angles_degrees": {"F–Sb–F": [95]}, "centre's_charge_e": {"intrinsic": 1.75, "Bader": 2.14}, "dipole_moment_D": 3.68, "highest_filled_level_eV": -9.79, "orbital_gap_eV": 8.09, "zero_point_energy_kJ_per_mol": 15.5, "entropy_at_298_K_J_per_mol_K": 303, "strongest_harmonic_infrared_bands_[cm⁻¹,km/mol]": [[198, 9], [245, 23], [641, 228], [667, 72]], "atoms_Å": "Sb 0.000 0.000 0.000; F 1.598 -0.877 -0.484; F 0.838 1.648 0.371; F 0.037 -0.594 1.789"}}, {"species": "H2O", "name": "water", "formula": "H2O", "smiles": "O", "spin": "singlet"}, {"species": "SbF2(OH)", "name": "difluoro(hydroxo)antimony", "formula": "HF2OSb", "spin": "singlet", "starts_relaxed": {"by the learned potential": 24, "by DFT, until clearly higher": 3}, "in_PBE0-D3(BJ)": {"bonds_to_the_centre": [{"ligand": "F", "count": 2, "distances_Å": {"Sb–F": 1.9}, "bond_order": 0.62, "relaxed_force_constant_N_per_m": 379, "ligand's_intrinsic_charge_e": -0.6}, {"ligand": "OH", "count": 1, "distances_Å": {"Sb–O": 1.921}, "bond_order": 0.84, "relaxed_force_constant_N_per_m": 368, "ligand's_intrinsic_charge_e": -0.47}], "angles_degrees": {"F–Sb–F": [92], "F–Sb–O": [96]}, "centre's_charge_e": {"intrinsic": 1.66, "Bader": 2.07}, "dipole_moment_D": 2.02, "highest_filled_level_eV": -9.32, "orbital_gap_eV": 7.93, "zero_point_energy_kJ_per_mol": 45.0, "entropy_at_298_K_J_per_mol_K": 321, "strongest_harmonic_infrared_bands_[cm⁻¹,km/mol]": [[285, 104], [618, 115], [632, 110], [668, 93], [3864, 95]], "atoms_Å": "Sb 0.000 0.000 0.000; F -0.031 1.430 1.251; F -1.853 -0.350 0.231; O 0.624 -1.344 1.223; H 0.165 -1.356 2.068"}}, {"species": "HF", "name": "hydrogen fluoride", "formula": "HF", "smiles": "F", "spin": "singlet"}], "run_times": ["search over shapes, conformers and spins, with the learned potential OrbMol-v2, 4 runs (2 to 5 atoms): 10 to 22 s each on 4 vCPUs (AMD EPYC).", "PBE0-D3(BJ) relaxations and vibrations, in the DFT code, 4 runs (2 to 5 atoms): 4 to 146 s each on 4 vCPUs (AMD EPYC).", "single points in four functionals, with PBE0's charges and bond orders, in the DFT code, 5 runs (2 to 7 atoms): 9 to 61 s each on 4 vCPUs (AMD EPYC).", "PBE0 single points without and with spin–orbit coupling, in the DFT code, 5 runs (2 to 7 atoms): 3 to 9 s each on 4 vCPUs (AMD EPYC).", "CCSD(T) in a triple-zeta basis, and MP2 in a quadruple-zeta one, in the DFT code, 3 runs (4 to 7 atoms): 19 to 44 s each on 8 vCPUs (AMD EPYC).", "CCSD(T) in a triple-zeta basis, and MP2 in a quadruple-zeta one, in the DFT code, 2 runs (2 to 3 atoms): 3 s each on 4 vCPUs (AMD EPYC).", "search for the saddle point, with the learned potential OrbMol-v2 (7 atoms): 96 s on 4 vCPUs (AMD EPYC).", "PBE0-D3(BJ) saddle search and vibrations, in the DFT code (7 atoms): 291 s on 4 vCPUs (AMD EPYC)."]}